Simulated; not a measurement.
{"formula": "Pb2NbO2(SeO3)2Cl", "space_group": "P2_1", "property": "relaxed structure and ground state", "method": {"name": "PBEsol", "program": "VASP 6.6.1", "in_general": "The crystal is relaxed with density functional theory in VASP, a plane-wave PAW code, using PBEsol, a GGA functional, with spin. DFT starts from a learned potential's guess (PET-MAD or PET-OMat) where that lies near the starting structure, and from the starting structure too where the guess goes far. A few collinear magnetic orders are tried wherever a moment survives, and the relaxation keeps the starting symmetry unless such an order lowers it. All this is at 0 K, for perfectly ordered crystals, without zero-point energy, spin–orbit coupling, a Hubbard U or long-range dispersion forces. VASP gives the energies, forces and stresses, and our own optimiser moves the atoms and the cell, with the stress corrected for the finite cutoff.", "caveats": ["Spin–orbit coupling, which is left out, may narrow this gap. In our tests on 186 insulators with lead, pooled over methods from PBE and r²SCAN to hybrids and G₀W₀, it took 0.3 eV off the gap in the median, and up to 1.4."]}, "structure": {"cell": {"a": 8.57, "b": 5.407, "c": 10.715, "beta": 111.9}, "sites": [["Pb", "2a", 0.1825, 0, 0.2062], ["Pb", "2a", 0.3119, 0.456, 0.5219], ["Nb", "2a", 0.3424, 0.4566, 0.932], ["Se", "2a", 0.1206, 0.953, 0.7939], ["Se", "2a", 0.4846, 0.4446, 0.2708], ["Cl", "2a", 0.1499, 0.938, 0.462], ["O", "2a", 0.0881, 0.4018, 0.2705], ["O", "2a", 0.1241, 0.2335, 0.8758], ["O", "2a", 0.1777, 0.7445, 0.9295], ["O", "2a", 0.3165, 0.3755, 0.1253], ["O", "2a", 0.3316, 0.5323, 0.7669], ["O", "2a", 0.4205, 0.7033, 0.3316], ["O", "2a", 0.4366, 0.2234, 0.3703], ["O", "2a", 0.4672, 0.1467, 0.9561]], "relaxed_in": "PBEsol", "starting_structure": "a measured one from the Crystallography Open Database", "before_relaxation": {"space_group": "P2_1", "cell": {"a": 8.511, "b": 5.415, "c": 10.73, "beta": 111.75}, "sites": [["Pb", "2a", 0.1832, 0, 0.1984], ["Pb", "2a", 0.3039, 0.458, 0.5168], ["Nb", "2a", 0.341, 0.4547, 0.9334], ["Se", "2a", 0.1165, 0.9561, 0.7982], ["Se", "2a", 0.4852, 0.449, 0.2735], ["Cl", "2a", 0.1339, 0.9346, 0.4528], ["O", "2a", 0.0914, 0.4043, 0.267], ["O", "2a", 0.1236, 0.2253, 0.8846], ["O", "2a", 0.174, 0.7423, 0.9293], ["O", "2a", 0.3194, 0.3875, 0.1291], ["O", "2a", 0.3281, 0.5164, 0.7678], ["O", "2a", 0.4209, 0.701, 0.3358], ["O", "2a", 0.44, 0.2256, 0.3682], ["O", "2a", 0.4679, 0.1475, 0.9633]]}}, "values": {"volume_Å3_per_atom": 16.45, "density_g_per_cm3": 5.97, "formation_energy_eV_per_atom": -1.481, "band_gap_eV": 2.37, "least_direct_gap_eV": 2.51, "magnetic_order": "none"}, "measured": ["Measured at an unlisted temperature: a = 8.511 Å, b = 5.415 Å, c = 10.730 Å and β = 111.75° (Cao et al., Chemical Communications, 2013; COD 7109946). The relaxed volume is 0.3% larger. In the measured cell, the relaxed fractional coordinates put every atom within 0.14 Å of its measured place."], "notes_on_the_results": {"notes": ["Relaxed Pb₂NbO₂(SeO₃)₂Cl: space group P2_1, 28 atoms in the primitive cell, 16.45 Å³ per atom, 5.97 g/cm³", "Neighbours: Pb1 has 5 O at 2.50 to 2.83 Å and 1 Cl at 2.88 Å [2 more O at 3.17 to 3.26 Å]. Pb2 has 6 O at 2.49 to 2.87 Å and 2 Cl at 2.91 and 3.09 Å. Nb has 6 O at 1.78 to 2.21 Å [NbO₆ octahedron, uneven bonds, angles 76 to 102°]. Se1 and Se2 have 3 O at 1.68 to 1.76 Å [SeO₃ trigonal pyramid]. Cl has 3 Pb (1 at 2.88, 1 at 2.91 and 1 at 3.09 Å). O1 has 1 Se at 1.68 Å and 2 Pb at 2.50 and 2.68 Å. O2 and O4 have 1 Se at 1.72 to 1.75 Å, 1 Nb at 2.12 to 2.21 Å (Se–O–Nb 118 to 119°) and 1 Pb at 2.63 to 2.83 Å. O3 has 1 Se at 1.76 Å and 1 Nb at 2.09 Å (Se–O–Nb 118°). O5 has 1 Nb at 1.78 Å and 1 Pb at 2.60 Å (Nb–O–Pb 158°). O6 and O7 have 1 Se at 1.72 to 1.75 Å and 3 Pb at 2.49 to 2.87 Å. O8 has 2 Nb at 1.92 and 1.95 Å (147° apart). The shortest Nb–Nb distance is 3.71 Å and Pb–Pb 3.99 Å.", "Formation energy: −1.481 eV per atom, from fcc Pb (space group Fm-3m), bcc Nb (space group Im-3m), trigonal Se (space group P3_121), Cl₂ molecules and O₂ molecules.", "Magnetism: no moments survive from a start with parallel spins.", "Band gap (PBEsol): 2.37 eV, indirect, from a point near k = (0.05, 0.43, −0.48) to Γ. The least direct gap is 2.51 eV, at the zone-boundary point k = (0, 0, 0.5). Spin–orbit coupling, which is left out, may narrow this gap. In our tests on 186 insulators with lead, pooled over methods from PBE and r²SCAN to hybrids and G₀W₀, it took 0.3 eV off the gap in the median, and up to 1.4. Here k is in the reciprocal axes of the conventional cell."]}, "run_times": {"this_calculation": ["The learned potential PET-MAD, first guess at the structure, which DFT may not use (28 atoms): 14 s on 4 vCPUs (AMD EPYC).", "VASP, PBEsol single point, 2 runs (28 atoms): 2.6 min (12 k-points, spin-polarised, light settings) and 3.9 min (50 k-points) on 32 vCPUs.", "The learned potential PET-OMat, finite-difference Hessian to precondition DFT's relaxation (28 atoms): 13 s on 4 vCPUs (AMD EPYC).", "VASP, PBEsol relaxation (28 atoms, 12 k-points, 7 steps): 8.2 min on 32 vCPUs (AMD EPYC).", "VASP, PBEsol single point with band energies (28 atoms, 24 k-points, bands at 98 k-points): 12 min on 32 vCPUs (AMD EPYC).", "Together these used 14 vCPU-hours."]}}